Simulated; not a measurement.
{"formula": "C7H6Cu2I2N2", "space_group": "P2_1/c", "property": "spin–orbit splittings at the band edges", "method": {"name": "r²SCAN with spin–orbit coupling", "program": "dft", "known_error": "In our tests on 11 semiconductors with no atom heavier than tellurium, r²SCAN's split-off energies were typically 5% under the measured ones (in Carrier and Wei, arXiv:cond-mat/0403409), while its gaps are usually too narrow, and its spin splittings have had only one test against measurement (Sakano et al., arXiv:1205.3005)."}, "notes": ["The bands, and so the gap, were made self-consistent with spin–orbit coupling, with no atom moved.", "The crystal has an inversion, which with time reversal keeps every level twofold, so no band's spins are split.", "Coordinates of k are in the reciprocal axes of the conventional cell.", "The remaining notes are on the crystal's structure and ground state.", "r²SCAN binds monovalent Cu in halides too weakly against divalent Cu and the metal, by 0.3 to 0.5 eV for each Cu atom in our tests against measurement. So it makes the real CuCl, CuBr and CuI unstable, and halides with less Cu too stable.", "r²SCAN+rVV10 puts Cu's and Ag's filled d levels too high, so such a compound's gap is typically 0.6 to 1.1 eV too narrow, and can close."], "values": {"r²SCAN_gap_without_the_coupling_eV": 2.6, "r²SCAN_gap_with_the_coupling_eV": 2.54, "valence_top_at": "zone-boundary point k = (0.5, 0, 0)", "conduction_bottom_at": "zone-boundary point k = (0.5, 0, 0)", "valence_spin_splitting_meV": 0, "valence_spin_splitting_coefficient_α_eV_Å": 0, "conduction_spin_splitting_meV": 0, "conduction_spin_splitting_coefficient_α_eV_Å": 0}, "structure": {"cell": {"a": 15.566, "b": 4.035, "c": 16.9, "beta": 110.39}, "sites": [["Cu", "4e", 0.0795, 0.0977, 0.2345], ["Cu", "4e", 0.1761, 0.5946, 0.2113], ["C", "4e", 0.1758, 0.6303, 0.549], ["C", "4e", 0.3082, 0.6538, 0.1159], ["C", "4e", 0.3138, 0.6965, 0.5426], ["C", "4e", 0.3842, 0.4962, 0.173], ["C", "4e", 0.3937, 0.699, 0.5236], ["C", "4e", 0.4644, 0.4971, 0.1549], ["C", "4e", 0.469, 0.6467, 0.0816], ["N", "4e", 0.2204, 0.6988, 0.1176], ["N", "4e", 0.2281, 0.5633, 0.5018], ["H", "4e", 0.1056, 0.5486, 0.5315], ["H", "4e", 0.2086, 0.0657, 0.9469], ["H", "4e", 0.3803, 0.1214, 0.7293], ["H", "4e", 0.3972, 0.5847, 0.4668], ["H", "4e", 0.467, 0.1382, 0.4302], ["H", "4e", 0.4751, 0.6225, 0.8019], ["I", "4e", 0.006, 0.1003, 0.3618], ["I", "4e", 0.2515, 0.1169, 0.3167]], "relaxed_in": "r²SCAN+rVV10", "starting_structure": "a measured one from the Crystallography Open Database"}, "ground_state": {"method": "r²SCAN+rVV10", "program": "dft", "energy_above_hull_meV_per_atom": 178, "magnetic_order": "none"}, "notes_on_the_results": {"notes": ["Without the coupling, neither edge is a threefold level that lies clear of the other bands, so no split-off energy is given.", "The remaining notes are on the crystal's structure and ground state.", "Its volume ends 6% smaller than in the measured structure from which it began. The calculation leaves out thermal and zero-point expansion."]}, "run_times": {"this_property": ["r²SCAN single point, 2 runs (76 atoms): 15 s (12 k-points) and 44 s (40 k-points) on 16 vCPUs (Intel Xeon).", "r²SCAN single point with band energies, 2 runs (76 atoms, 12 k-points): 40 s (bands at 24 k-points) and 41 s (bands at 42 k-points) on 16 vCPUs (Intel Xeon).", "r²SCAN+SOC single point with band energies (76 atoms, 12 k-points, with a search for the band edges over many further k-points): 66 s on 16 vCPUs (Intel Xeon).", "Together these used 55 vCPU-minutes."]}}